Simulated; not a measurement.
{"material": "amorphous Ca₀.₆Si₀.₄O₁.₄ on Si", "family": "amorphous insulators on silicon, germanium and other cubic channels", "design": {"channel": "Si", "host": "Ca", "guest": "Si", "share": 0.4, "nitrogen": 0}, "what": "one cell of amorphous Ca₀.₆Si₀.₄O₁.₄", "formula": "Ca28O66Si19", "method": "Quenched from the melt with the learned potential PET-MAD, which also gave the vibrations, and relaxed with its cell in r²SCAN (our DFT code). The gap with vibrations is from one snapshot, so its difference from the gap at rest is noisy. A gap is at Γ. It passes over one filled level for every 20 anions, and up to as many empty ones that are spread over fewer than ten atoms. The optical permittivity is from r²SCAN in VASP.", "check_against_measurements": {"summary": "This method failed its check, against internal photoemission from one group on 12 channels and photoemission from seven groups on silicon. Between channels, a change in the insulator's conduction edge over the channel's valence edge was 0.68 eV off (root mean square), where 0.5 was allowed and predicting no change gives 0.70. A change of insulator was 0.69 eV off for electrons, against 0.64, and 0.87 for holes, against 0.92. Without silica, both were about twice as far off as predicting no change. Against internal photoemission, the conduction edges of insulators other than silica lay 0.5 eV too low on silicon, on average, and 0.5 eV too high on germanium. Barriers for holes were 0.7 eV too high on average, and Al₂O₃'s and HfO₂'s on silicon 0.9 to 2.3 eV too high. Nine of the alloy channels weren't compared, SiGe among them. The channel's gap, which the barrier for electrons subtracts, is unchecked, as are the density, the permittivity and the bonds.", "properties": {}}, "caveats": ["By our own rule, a cell is partly crystallised if its cations' strongest Bragg peak is over half a perfect crystal's. Glassy ones have 0.15 to 0.4 of it, and some lie between.", "The hybrid's gaps of these glasses can miss those of real films by about 2 eV either way. Silica's is 9.9 eV against a measured 8.9 (Afanas'ev and Stesmans, 2000)."], "quench_ps": 13.8, "partly_crystallised": false, "density_g_cm3": 2.677, "optical_permittivity_zz": 2.627, "gap_ev": {"r2scan": 4.166, "hse06": 5.106, "dielectric_dependent_pbe0": 6.981, "dielectric_dependent_pbe0_with_vibrations": 6.738}, "cations": {"Ca": {"anions_around": 5.75, "median_bond_angstrom": 2.37}, "Si": {"anions_around": 4.0, "median_bond_angstrom": 1.627}}, "largest_force_left_ev_angstrom": 0.04, "structure_from_learned_potential": {"lattice_angstrom": [[11.941, 0.0, 0.0], [0.0, 11.941, 0.0], [0.0, 0.0, 11.941]], "sites_fractional": [["O", 0.1096, 0.9415, 0.8577], ["O", 0.9575, 0.1028, 0.4017], ["O", 0.5944, 0.5123, 0.5824], ["O", 0.3291, 0.5324, 0.7156], ["Ca", 0.6519, 0.5871, 0.4064], ["Ca", 0.7314, 0.9079, 0.0163], ["Ca", 0.6333, 0.1727, 0.9606], ["Ca", 0.0337, 0.5128, 0.2904], ["O", 0.291, 0.8493, 0.2125], ["Si", 0.9523, 0.0021, 0.0853], ["O", 0.061, 0.6491, 0.512], ["Ca", 0.3655, 0.9114, 0.3823], ["Si", 0.6182, 0.7495, 0.8444], ["O", 0.779, 0.2933, 0.5211], ["O", 0.7648, 0.4743, 0.8307], ["Si", 0.689, 0.3889, 0.9001], ["Ca", 0.9024, 0.7285, 0.4432], ["O", 0.8053, 0.9872, 0.4996], ["O", 0.7341, 0.2474, 0.2998], ["Ca", 0.4689, 0.1628, 0.6574], ["O", 0.2995, 0.2119, 0.7323], ["Ca", 0.2708, 0.3739, 0.3533], ["O", 0.473, 0.9229, 0.1081], ["Ca", 0.5009, 0.4814, 0.7619], ["O", 0.1922, 0.2269, 0.4801], ["O", 0.7181, 0.7811, 0.7535], ["Ca", 0.7948, 0.0522, 0.3083], ["Si", 0.3557, 0.848, 0.0978], ["O", 0.5363, 0.876, 0.4387], ["O", 0.4908, 0.0885, 0.8545], ["O", 0.646, 0.9065, 0.2484], ["O", 0.5684, 0.9954, 0.6728], ["O", 0.8943, 0.995, 0.9663], ["Ca", 0.8651, 0.3044, 0.1622], ["O", 0.2042, 0.6108, 0.8957], ["O", 0.4223, 0.4959, 0.4302], ["O", 0.895, 0.8974, 0.1619], ["O", 0.678, 0.7277, 0.9646], ["O", 0.7525, 0.3192, 0.9985], ["Ca", 0.7906, 0.4671, 0.639], ["Si", 0.241, 0.1005, 0.4746], ["Si", 0.5748, 0.994, 0.8062], ["O", 0.3861, 0.1056, 0.4716], ["Si", 0.8457, 0.7257, 0.7139], ["O", 0.5418, 0.8676, 0.8573], ["O", 0.2123, 0.0433, 0.3538], ["O", 0.4533, 0.341, 0.5912], ["O", 0.2415, 0.7937, 0.4363], ["Si", 0.474, 0.409, 0.0122], ["O", 0.5903, 0.4715, 0.9637], ["Si", 0.1714, 0.9887, 0.9692], ["Ca", 0.562, 0.3605, 0.2234], ["Si", 0.0737, 0.5261, 0.5658], ["O", 0.2209, 0.0145, 0.5762], ["O", 0.7004, 0.0158, 0.8561], ["O", 0.8413, 0.5633, 0.3492], ["O", 0.9254, 0.1127, 0.1584], ["Ca", 0.1369, 0.8269, 0.583], ["Ca", 0.267, 0.3661, 0.6355], ["O", 0.8032, 0.6938, 0.1657], ["Si", 0.6887, 0.2723, 0.4266], ["Ca", 0.3638, 0.7624, 0.855], ["O", 0.6055, 0.3836, 0.4153], ["Ca", 0.057, 0.7535, 0.8617], ["O", 0.9037, 0.6541, 0.8106], ["O", 0.501, 0.2817, 0.0516], ["O", 0.8131, 0.6595, 0.6015], ["Si", 0.5591, 0.994, 0.1847], ["O", 0.9651, 0.4465, 0.564], ["O", 0.2148, 0.5247, 0.2483], ["O", 0.0035, 0.7272, 0.2584], ["Ca", 0.3564, 0.2147, 0.9093], ["Ca", 0.8824, 0.996, 0.7761], ["O", 0.891, 0.4957, 0.1418], ["O", 0.7183, 0.7673, 0.4081], ["Ca", 0.6711, 0.8779, 0.5701], ["O", 0.1747, 0.4665, 0.4927], ["O", 0.6113, 0.3107, 0.8207], ["O", 0.2798, 0.9035, 0.9935], ["O", 0.3898, 0.7263, 0.0473], ["Ca", 0.8371, 0.5937, 0.9666], ["Ca", 0.1589, 0.0915, 0.7326], ["Si", 0.803, 0.563, 0.2199], ["Ca", 0.5604, 0.641, 0.1097], ["Ca", 0.275, 0.5614, 0.0723], ["Ca", 0.2763, 0.6198, 0.4073], ["O", 0.2059, 0.1153, 0.9482], ["O", 0.1158, 0.5283, 0.6988], ["O", 0.5239, 0.6634, 0.809], ["Si", 0.4724, 0.1568, 0.3776], ["Ca", 0.9717, 0.2811, 0.4752], ["O", 0.2175, 0.7304, 0.7266], ["O", 0.6486, 0.0609, 0.1125], ["Ca", 0.0809, 0.1524, 0.2679], ["O", 0.4458, 0.4843, 0.1224], ["O", 0.9275, 0.8335, 0.6991], ["O", 0.4246, 0.2649, 0.3177], ["O", 0.9799, 0.0688, 0.6255], ["Ca", 0.127, 0.8664, 0.3106], ["Si", 0.5099, 0.4325, 0.5107], ["O", 0.0052, 0.8984, 0.4643], ["O", 0.9701, 0.7324, 0.0298], ["O", 0.0891, 0.9808, 0.0846], ["Si", 0.9269, 0.7586, 0.1532], ["O", 0.3754, 0.412, 0.9225], ["O", 0.5916, 0.1716, 0.4466], ["Si", 0.2198, 0.5961, 0.7599], ["Si", 0.9398, 0.0121, 0.5057], ["Si", 0.6079, 0.8118, 0.3448], ["O", 0.6758, 0.5186, 0.2116], ["O", 0.5436, 0.7097, 0.2862], ["O", 0.4892, 0.0588, 0.2815], ["O", 0.0188, 0.3229, 0.2899]]}, "structure_after_r2scan": {"lattice_angstrom": [[11.845, 0.118, 0.008], [0.118, 12.166, -0.252], [0.008, -0.252, 11.677]], "sites_fractional": [["O", 0.1333, 0.9343, 0.847], ["O", 0.9734, 0.0928, 0.3909], ["O", 0.6001, 0.5107, 0.5969], ["O", 0.3209, 0.5296, 0.7129], ["Ca", 0.6632, 0.601, 0.432], ["Ca", 0.729, 0.9012, 0.0162], ["Ca", 0.6283, 0.173, 0.9786], ["Ca", 0.0309, 0.5138, 0.2924], ["O", 0.298, 0.8693, 0.2174], ["Si", 0.9541, 0.9853, 0.0731], ["O", 0.0645, 0.6411, 0.5068], ["Ca", 0.3654, 0.9158, 0.3978], ["Si", 0.5963, 0.7487, 0.8412], ["O", 0.785, 0.2817, 0.5319], ["O", 0.7795, 0.4561, 0.8273], ["Si", 0.6974, 0.3746, 0.8913], ["Ca", 0.9064, 0.7323, 0.4511], ["O", 0.8095, 0.004, 0.4888], ["O", 0.7614, 0.2417, 0.3058], ["Ca", 0.4874, 0.1837, 0.6743], ["O", 0.3047, 0.2142, 0.7406], ["Ca", 0.2358, 0.355, 0.3412], ["O", 0.489, 0.9149, 0.1078], ["Ca", 0.4944, 0.484, 0.7661], ["O", 0.1829, 0.224, 0.5051], ["O", 0.6813, 0.7605, 0.7327], ["Ca", 0.8001, 0.0525, 0.2979], ["Si", 0.3638, 0.8557, 0.1012], ["O", 0.5387, 0.8862, 0.4483], ["O", 0.4842, 0.0905, 0.8759], ["O", 0.6516, 0.9102, 0.2582], ["O", 0.5652, 0.0105, 0.6805], ["O", 0.9037, 0.9607, 0.9487], ["Ca", 0.8664, 0.2994, 0.1535], ["O", 0.1972, 0.617, 0.8978], ["O", 0.4501, 0.5047, 0.4218], ["O", 0.8962, 0.8897, 0.1557], ["O", 0.6696, 0.7323, 0.9573], ["O", 0.7606, 0.3045, 0.9889], ["Ca", 0.7969, 0.4546, 0.6338], ["Si", 0.2437, 0.105, 0.481], ["Si", 0.5634, 0.9953, 0.8155], ["O", 0.3878, 0.1191, 0.4805], ["Si", 0.8157, 0.725, 0.6993], ["O", 0.5241, 0.8692, 0.8499], ["O", 0.2176, 0.0524, 0.3539], ["O", 0.4548, 0.3499, 0.5887], ["O", 0.2472, 0.787, 0.4326], ["Si", 0.4813, 0.4154, 0.0116], ["O", 0.6002, 0.4635, 0.9559], ["Si", 0.18, 0.9883, 0.9664], ["Ca", 0.5252, 0.4022, 0.2509], ["Si", 0.0755, 0.5218, 0.5611], ["O", 0.2308, 0.0103, 0.5734], ["O", 0.6918, 0.008, 0.8667], ["O", 0.8425, 0.5689, 0.3495], ["O", 0.9237, 0.1012, 0.1389], ["Ca", 0.148, 0.8311, 0.5819], ["Ca", 0.2667, 0.3596, 0.6379], ["O", 0.8017, 0.6883, 0.1619], ["Si", 0.6994, 0.2675, 0.4278], ["Ca", 0.3446, 0.7687, 0.8571], ["O", 0.6215, 0.3816, 0.4216], ["Ca", 0.0487, 0.7597, 0.8653], ["O", 0.8861, 0.6829, 0.8066], ["O", 0.5026, 0.2968, 0.0659], ["O", 0.8075, 0.6381, 0.5923], ["Si", 0.5635, 0.9933, 0.1928], ["O", 0.9704, 0.4409, 0.5461], ["O", 0.2153, 0.5183, 0.2487], ["O", 0.0027, 0.7261, 0.2617], ["Ca", 0.3488, 0.22, 0.923], ["Ca", 0.8654, 0.0033, 0.765], ["O", 0.8877, 0.4882, 0.1407], ["O", 0.7229, 0.7763, 0.4175], ["Ca", 0.6807, 0.9032, 0.5726], ["O", 0.1851, 0.4632, 0.4939], ["O", 0.6163, 0.297, 0.8114], ["O", 0.2949, 0.9161, 0.9955], ["O", 0.3837, 0.7314, 0.0503], ["Ca", 0.8325, 0.5941, 0.9566], ["Ca", 0.1637, 0.0957, 0.7319], ["Si", 0.7985, 0.5613, 0.2192], ["Ca", 0.5615, 0.6533, 0.1104], ["Ca", 0.2726, 0.5696, 0.0721], ["Ca", 0.284, 0.6103, 0.4115], ["O", 0.197, 0.117, 0.9568], ["O", 0.1041, 0.5272, 0.7009], ["O", 0.4993, 0.6618, 0.8241], ["Si", 0.4695, 0.1636, 0.3794], ["Ca", 0.9783, 0.2692, 0.4694], ["O", 0.2048, 0.7241, 0.7228], ["O", 0.6546, 0.0592, 0.1239], ["Ca", 0.0872, 0.1353, 0.2456], ["O", 0.4475, 0.5054, 0.1135], ["O", 0.8641, 0.8428, 0.6625], ["O", 0.4146, 0.2689, 0.3236], ["O", 0.9844, 0.0657, 0.6257], ["Ca", 0.1308, 0.8623, 0.3088], ["Si", 0.521, 0.4354, 0.5134], ["O", 0.01, 0.8953, 0.4653], ["O", 0.9745, 0.716, 0.0305], ["O", 0.0928, 0.9676, 0.0784], ["Si", 0.9257, 0.7514, 0.1537], ["O", 0.3819, 0.4105, 0.9187], ["O", 0.5956, 0.1758, 0.4386], ["Si", 0.211, 0.595, 0.7591], ["Si", 0.9462, 0.0128, 0.4991], ["Si", 0.6113, 0.8182, 0.3526], ["O", 0.6699, 0.5238, 0.214], ["O", 0.5461, 0.7188, 0.2917], ["O", 0.4812, 0.0605, 0.2825], ["O", 0.0473, 0.3132, 0.2835]]}, "run_times": ["r²SCAN and HSE06 on the channel's crystal in our DFT code (8 atoms): 26 s on 16 vCPUs (Intel Xeon).", "melt, quench and vibrations of the glass with PET-MAD, 6 runs (113 atoms): 1,828 to 2,548 s each on 4 vCPUs (AMD EPYC).", "r²SCAN relaxation of the glass in our DFT code, 6 runs (113 atoms): 233 to 663 s each on 16 vCPUs (AMD EPYC, Intel Xeon).", "levels of the glass in our DFT code, once with HSE06 and twice with dielectric-dependent PBE0, 6 runs (113 atoms): 206 to 513 s each on 16 vCPUs (AMD EPYC, Intel Xeon).", "melt and quench of the insulator on the channel with PET-MAD, 10 runs (229 atoms): 479 to 1,027 s each on 16 vCPUs (Intel Xeon).", "r²SCAN relaxation of the stack in our DFT code, 10 runs (229 atoms): 150 to 307 s each on 16 vCPUs (AMD EPYC, Intel Xeon)."]}